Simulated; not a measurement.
{"formula": "CaHgSn", "space_group": "P6_3mc", "property": "barrier to an atom's migration", "of": {"atom": "Ca", "mechanism": "vacancy", "path": "the easiest"}, "method": {"name": "r²SCAN in a supercell, on paths from nudged elastic bands in the learned potential PET-MAD", "program": "The DFT code, with UPET 0.3.1 and ASE 3.30 for the paths", "known_error": ""}, "notes": ["The barrier is the least energy, above the lowest form of one isolated vacancy, at which the hops that were found join into an endless path. The energy to make the vacancy, its binding to other defects, and zero-point motion are left out.", "The supercell has 54 atoms and repeats every 11.4 Å, with the crystal's lattice held. The vacancy is neutral, since the crystal is a metal.", "The potential's own figures, the neighbours at the saddle and the size corrections come from structures that the learned potential PET-MAD relaxed and DFT didn't. The potential was trained on r²SCAN.", "For the vacancy and the saddle, DFT's energy is that of a structure which the potential relaxed and DFT didn't, since DFT's forces on it were already small. Only hops between Ca's own sites were tried, though in an alloy a path through another element's may be lower.", "Each energy has its own size correction, for the strain between the defect and its periodic copies, which the potential finds in a cell of 216 atoms.", "The search follows a limited number of forms and hops, and can miss a lower path.", "Fixed settings of the search for hops, unless a run says otherwise: BFGS relaxes the defect's forms to 0.015 eV/Å or for 150 steps, whichever comes first. Each hop is first relaxed halfway along, in up to 5 of the roomiest ways past the atoms in between. Only hops that may bear on a barrier, and a few more, get a band, by one of those ways. Another way gets one only if its middle lies below that band's top, so a lower way can be missed. A band starts with 5 to 9 images between its ends, and has springs of 1 eV/Å² and the improved tangent. FIRE moves it to 0.3 eV/Å or for 25 steps, and then, with its top image climbing and looser limits for the others, to 0.04 eV/Å or for 80 steps. A band that passes a resting place is split there. A top image that hasn't settled is then moved on its own, by BFGS. A hop is given up if its ends relax to other places, if over 0.12 eV/Å is left on its top image, or if an atom jumps over 2.2 Å between images. In a larger cell BFGS relaxes each form and saddle to 0.01 eV/Å or for 110 steps, with a saddle kept from moving along its unstable mode, or along its band if none is found. It counts as lost there if its fastest atom's distance to one of its 4 nearest neighbours changes by over 0.3 Å. Any band still running 120 minutes into the search is stopped, and so is any relaxation at 180 minutes.", "Fixed settings of the denser bands in PET-MAD: up to 12 hops that still have no saddle, and may decide the easiest path or the barrier that was asked for, get such bands from two starts, and keep the lower. Those have 7 to 35 images between their ends, whatever number the run has set, and springs of 5 eV/Å². FIRE moves them whole for up to 250 steps, and only then do their top images climb, by BFGS. They are given up 220 minutes into the search, and in this potential the search's other two limits on time are 180 minutes longer than usual.", "Fixed settings of DFT's correction of a hop: it takes up to 10 quasi-Newton steps, which start from the potential's force constants and move no atom over 0.2 Å. They end once the next is predicted to change the energy by under 0.02 eV, or 0.06 after the last that is allowed, and that change is added. A saddle whose first forces reach 0.15 eV/Å (rms) is also tested by a step off it, if any step is left.", "The values leave out spin–orbit coupling."], "values": {"barrier_eV": 1.56, "path_crosses_the_crystal": "along c", "hops_calculated_in_DFT": [{"between": "two Ca sites", "length_Å": 3.9, "direction": "along c", "saddle_above_the_lowest_form_eV": 1.56}], "neighbours_of_the_moving_atom": {"at_the_limiting_saddle": "3 Hg at 2.95 Å and 3 Sn at 2.96 Å", "nearest_other_atom_there": "Hg at 4.30 Å", "nearest_Hg_there_had_they_not_moved": "2.84 Å", "nearest_Hg_when_it_is_on_its_lattice_site": "3 at 3.14 Å"}, "size_correction_in_the_barrier_eV": -0.1, "by_the_learned_potential_alone": {"barrier_eV": 1.44, "energies_along_the_limiting_hop_without_size_correction_eV": [0.0, 0.25, 0.82, 1.35, 1.54, 1.27, 0.7, 0.19, 0.01], "limiting_hop_bows_by_Å": 0.0}}, "structure": {"cell": {"a": 4.834, "c": 7.809}, "sites": [["Ca", "2a", 0, 0, 0], ["Hg", "2b", "1/3", "2/3", 0.1854], ["Sn", "2b", "1/3", "2/3", 0.7873]], "relaxed_in": "r²SCAN", "starting_structure": "a calculated one from the Materials Project"}, "ground_state": {"method": "r²SCAN", "program": "dft", "energy_above_hull_meV_per_atom": 0, "magnetic_order": "none"}, "notes_on_the_results": {"notes": ["On the potential's vacancy and saddle, r²SCAN found forces of 0.04 eV/Å (rms), for which the change from relaxing, under 0.02 eV, was only estimated.", "Of 3 candidate hops, the potential has a finished band for 2. With no correction for the cell's size, it has the limiting hop's top at 1.54 eV. The lowest hop that this calculation left to the potential is one of 4.83 Å along a, with its top at 1.76 eV. Those with no finished band include one of 6.21 Å along ⟨201⟩, whose roughly relaxed middle lies at 4.10 eV.", "Joining hops into one network in all three directions takes 1.80 eV, by a calculation that rests partly on structures which only the potential relaxed.", "In the supercell the potential has 1.54 eV for the saddle that limits its own easiest path, and on the same structures, with no atom moved, a second potential, PET-OMat, has 1.61 eV."]}, "run_times": {"this_property": ["The learned potential PET-MAD, relaxations and nudged elastic bands for a vacancy's hops, then single points of the smaller cell in PET-OMat (53 atoms, at least 2 paths, minima and saddles relaxed again with 215 atoms): 74 s on 16 vCPUs (AMD EPYC).", "The learned potential PET-MAD, finite-difference Hessian to precondition DFT's steps, 2 runs (53 atoms): 26 to 32 s each on 4 vCPUs (Intel Xeon).", "r²SCAN single point, 2 runs (53 atoms, 50 k-points): 81 to 93 s each on 16 vCPUs (Intel Xeon).", "Together these used 70 vCPU-minutes."]}}